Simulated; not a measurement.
{"title": "Electromigration: the electrons' wind on Si as it jumps into a vacancy of PtSi", "method": "Plane-wave PAW DFT, at 570 eV with a Fermi–Dirac smearing of 0.1 eV and no spin–orbit coupling, in a cell of 128 sites at the cold lattice. PBEsol relaxed this named jump's ends, from shaken starts, and its path, by a nudged elastic band of five images that also tried three routes to the side, and searched its start and top for lower electronic states. Other routes through the crystal weren't searched here. On a spline through that band, and with no further relaxation, 13 images (half of them by symmetry) gave self-consistent Hamiltonians on 4×4×4 k-points, which the program projected on s, p and d orbitals on 2×2×2. The highest energy is that of a parabola through the top three. The wind is from our own script, and not from that program. It sets each Hamiltonian into the infinite crystal, solves for the scattered waves at the Fermi level (broadened by 0.06 eV) to all orders, fills them as a current would with one relaxation time for all, and sums their work on the atom and its yielding neighbours. Between images it interpolates the Hamiltonians by a cubic, and takes more points of that wherever the force peaks. r²SCAN, RPBE and LAK take the same path, scaled to each one's own volume of the crystal, and start from the same spin state. This is a jump in the bulk, whereas atoms in a thin line mostly move along its boundaries and faces. LAK's energies aren't given.", "our tests": "From cells of 64 sites to ones of 108 or 125, r²SCAN's K changed by 1 to 11% for the own atoms of Al, Cu and Mo, by 9 µΩ·cm (over half of a value near zero) for Rh's, and by 40% for Ni in NiAl. From about 100 sites to twice as many, it changed by 7% for that jump and by 4% for one of Al in CuAl2. Twice as many images changed it by 2% or less for Mn in Cu and Nb in Al3Nb, by 3 and 12 µΩ·cm (17% and nearly all, of values near zero) for Ir in IrAl and Rh in RhSi, and by 6 to 48% for Co in Cu, Rh, Ir, W and Co2Si, whose electronic state seems to switch on the way. A band of 11 images changed it by at most 5% in five crooked jumps, and twice the broadening raised Mo's by 11%. On unrelaxed jumps in PBEsol, a rough second route through the program's own linear response gave the force at the top within about 15% in Cu and Al and 35% in Mo. The single relaxation time is untested, and matters most where electrons and holes nearly cancel.", "lab check": "This method missed its lab check. Against 14 firmly measured effective charges times resistivities, nearly all in noble or simple metals, the main method had the wrong sign in 1 (sodium, whose cold cell distorted), and erred by a factor of 1.7 on average, with a wrong sign counted as tenfold. Against 14 less certain ones it had the wrong sign in 4, and the factor was 3.3. In transition metals its sign was wrong in 3 of 4. Most measurements include the direct force, and laboratories differ severalfold. We found none for Ru, Mo, Rh, Ir, W or a compound.", "host": {"formula": "PtSi", "structure": "MnP type", "space group": "Pnma (62)", "a, b and c in PBEsol, Å": [5.58, 3.608, 5.919], "note": "In r²SCAN this crystal distorted by about 0.1 Å throughout its point defects' cells, so PBEsol relaxes it, and the other functionals only take that structure. In our separate runs the perfect crystal also has imaginary harmonic phonons in r²SCAN and RPBE, and very slight ones in PBEsol, though they hadn't converged with their meshes."}, "jump": {"sites": "from the Si site to another", "length, Å": 3.61, "in units of a, b and c": [0.0, -1.0, 0.0], "its path, in PBEsol": "With its copies this jump leads only along chains. The path bends 0.6 Å off the straight line."}, "result": {"about": "K is the current's work over the whole jump, divided by the jump's length, the charge e and the current density. It's negative where the atom is pushed along the electrons' flow, towards the anode, and K over the metal's resistivity is the wind's part of this jump's effective charge Z*. The field's direct force isn't in it. An element's measured Z* combines all the jumps that carry it through the crystal, and a solute's also has the flow of vacancies around it.", "the wind's coefficient K, in µΩ·cm, for a current along the jump": {"PBEsol": -137, "r²SCAN": -146, "RPBE": -146, "LAK": -162}, "K with the Fermi level 0.05 eV lower and higher, in PBEsol": [-139, -132], "direction": "As calculated, with the current along the jump, the wind pushes it along the electrons' flow in each method, and their range is 17% of their mean. K's real sign may be the opposite, since this method often had the wrong sign against the few, uncertain measurements in transition metals.", "the size of its mean force at 10 MA/cm², in PBEsol, eV/µm": 0.14, "the highest energy over the start, with no current, eV": {"PBEsol": 1.39, "r²SCAN": 1.31, "RPBE": 1.21}, "rates": {"about": "The common logarithm of (kT/h) exp(−E/kT), per second, for this jump once the vacancy is there, with the highest energy as E. The prefactor is assumed, so it may be a power of ten or two off. In our tests, larger cells changed such barriers by up to 7%, or by up to about 2.5 powers of ten at 105 °C.", "105 °C": {"PBEsol": -5.6, "r²SCAN": -4.6, "RPBE": -3.2}, "400 °C": {"PBEsol": 2.7, "r²SCAN": 3.3, "RPBE": 4.1}}}, "along the path, in PBEsol": {"the atom's progress along the jump at each image, Å": [0.06, 0.29, 0.56, 0.86, 1.16, 1.46, 1.78, 2.11, 2.43, 2.72, 3.01, 3.28, 3.55], "energy at each image, eV": [0.0, 0.18, 0.63, 1.11, 1.36, 1.39, 1.36, 1.39, 1.36, 1.11, 0.63, 0.18, 0.0], "K in each stretch between images, µΩ·cm": [-26, -76, -152, -190, -195, -185, -182, -186, -189, -160, -75, -23], "its nearest atoms in PBEsol, Å": {"at the start": ["1 Pt at 2.41", "1 Pt at 2.42", "1 Pt at 2.46", "1 Pt at 2.54", "1 Pt at 2.56", "1 Pt at 2.68", "1 Si at 2.77"], "at the top": ["1 Pt at 2.30", "1 Si at 2.34", "1 Pt at 2.36", "1 Pt at 2.45", "1 Pt at 2.53", "1 Si at 2.66"]}, "the whole defect's resistivity, µΩ·cm per at.%": {"by our script, with Ziman's formula, along the jump": {"at the start": 14.0, "at the middle image": 19.6}}}, "series": ["The electrons' wind on the host atoms in conductors for wiring"], "structures, in PBEsol": {"crystal": {"primitive vectors, Å": [[0.0, -3.6078, 0.0], [-5.5804, 0.0, 0.0], [0.0, 0.0, -5.9187]], "atoms, Å": ["Si -1.7996 -2.7058 -2.4607", "Si -3.7808 -0.9019 -3.4579", "Si -4.5898 -2.7058 -0.4986", "Si -0.9906 -0.9019 -5.42", "Pt -2.8051 -2.7058 -4.7822", "Pt -2.7753 -0.9019 -1.1365", "Pt -0.0149 -2.7058 -4.0958", "Pt -5.5654 -0.9019 -1.8229"], "supercell, in primitive vectors": [[-2, 2, 0], [-2, -2, 0], [2, 0, 2]]}, "the jump's two sites, Å": [[-1.7996, -2.7058, -2.4607], [-1.7996, -6.3136, -2.4607]], "the atom and its nearest at the start, from its first site": ["Si 0.001 -0.058 0.013", "Pt -1.032 -1.764 1.358", "Pt 1.772 -0.009 -1.638", "Pt -0.965 1.784 1.324", "Pt -1.014 0.002 -2.314", "Pt 1.795 -1.773 0.643", "Pt 1.822 1.802 0.643", "Si -1.863 -1.881 -0.938", "Si -1.976 1.794 -0.989", "Si -2.76 -0.015 1.958", "Si 2.792 -0.014 1.953", "Si 0.8 -1.821 2.906", "Si 0.76 -1.843 -2.901", "Si 0.816 1.799 2.964", "Si 0.805 1.798 -2.953", "Si 0.004 3.606 0.011", "Pt -0.994 0.028 3.638", "Si 3.566 -1.83 -0.998", "Pt -3.786 -0.009 -1.641", "Si 3.599 1.797 -1.002", "Pt -3.762 -1.81 0.616"], "the atom and its nearest at the top, from its first site": ["Si 0.075 -2.261 -0.522", "Pt 1.989 -1.807 0.678", "Si -2.158 -1.761 -1.016", "Pt -1.14 -1.82 1.454", "Pt 1.795 -3.599 -1.638", "Pt -1.018 -3.626 -2.356", "Si 0.829 -1.778 -3.031", "Pt 1.757 -0.052 -1.621", "Pt -1.043 -0.044 -2.349", "Si 0.792 -1.802 2.877", "Si 3.686 -1.789 -1.003", "Si -1.891 -5.366 -0.952", "Pt 1.797 -5.462 0.642", "Pt -1.03 -5.438 1.347", "Si 2.773 -3.654 1.952", "Si -2.747 -3.601 1.928", "Si 0.781 -5.388 -2.92", "Pt -3.874 -1.79 0.645", "Pt -0.983 -1.827 -4.612", "Pt -3.812 -3.588 -1.642", "Si 2.767 0.048 1.941"]}, "run_times": ["PBEsol relaxation of the perfect crystal (8 atoms): 22 s on 8 vCPUs (AMD EPYC).", "PBEsol relaxations and nudged elastic band in the DFT code (127 atoms): 4,935 s on 16 vCPUs (AMD EPYC).", "PBEsol single points along a jump, with their models in local orbitals, in the DFT code (127 atoms): 7,302 s on 32 vCPUs (Intel Xeon).", "r²SCAN stresses of the perfect crystal, for its volume, in the DFT code (8 atoms): 45 s on 8 vCPUs (AMD EPYC).", "r²SCAN single points along a jump, with their models in local orbitals, in the DFT code (127 atoms): 2,564 s on 32 vCPUs (AMD EPYC).", "RPBE stresses of the perfect crystal, for its volume, in the DFT code (8 atoms): 37 s on 8 vCPUs (AMD EPYC).", "RPBE single points along a jump, with their models in local orbitals, in the DFT code (127 atoms): 10,041 s on 32 vCPUs (Intel Xeon).", "LAK stresses of the perfect crystal, for its volume, in the DFT code (8 atoms): 73 s on 8 vCPUs (Intel Xeon).", "LAK single points along a jump, with their models in local orbitals, in the DFT code (127 atoms): 6,673 s on 32 vCPUs (Intel Xeon).", "PBEsol residual resistivity in the DFT code (127 atoms): 654 s on 16 vCPUs (AMD EPYC)."]}